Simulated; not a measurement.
{"formula": "W3Al", "space_group": "Cmcm", "property": "orbital make-up of the electronic states", "method": {"name": "r²SCAN, with Löwdin's projections of the states", "program": "our DFT code", "known_error": "In our tests on 61 crystals, our DFT code and VASP agreed within 0.05 eV on a centre and 1 point on a share nine times in ten, but another choice of orbitals often changes a share by 10 to 60% of itself, and typically moves a centre by 0.1 eV, or by 0.3 for an early metal's d and 0.7 for a metal's p."}, "notes": ["Our DFT code projects the states on free atoms' orbitals, made orthogonal by Löwdin's method, and our own script averages over energy, so counts and shares are approximate.", "A shell's centre is the mean energy of the middle 80% of its filled states, over all its element's atoms, and its marks are the means around their 10% and 90% points. Its count includes its share of the bonds, so a formally empty shell has one too.", "Energies are from the Fermi level, and states are counted down to −17 eV. A shell may have gaps between its marks, so its centre is a mean and needn't be a level. Weight in a distant band can pull a mark far out, and the centre too.", "Densities of states are of both spins, and are converged to about 5%, except beside narrow peaks and in dips. Those at the Fermi level are averaged over about 0.1 eV, so beside a steep edge they take in its tail.", "The rest of the states lies in shells that aren't named, such as most elements' outer s, or in no orbital, as between the atoms. Most metals' empty p shells aren't projected on, so their neighbours' counts and shares take in part of that weight.", "These states are calculated without spin–orbit coupling, which would split W 5d."], "caution": "The crystal's structure or ground state is in some doubt; see the notes after the results.", "values": {"filled_shells": {"W 5d": {"electrons_per_atom": 5.0, "centre_eV": -3.01, "lower_mark_eV": -5.5, "upper_mark_eV": -1.0}, "Al 3p": {"electrons_per_atom": 2.4, "centre_eV": -4.14, "lower_mark_eV": -7.4, "upper_mark_eV": -1.4}}, "states_at_the_fermi_level_per_eV_per_atom": 0.25, "mean_states_per_eV_per_atom_in_ranges_from_the_fermi_level": {"−1.5 to 0 eV": 0.53, "−0.3 to 0 eV": 0.22, "0 to 0.3 eV": 0.35, "0 to 1.5 eV": 0.54}, "shares_at_the_fermi_level_percent": {"W 5d": 85, "Al 3p": 5, "the rest": 10}, "states_at_the_fermi_level_per_eV_per_atom_of_its_element": {"W 5d": 0.28, "Al 3p": 0.049}}, "structure": {"cell": {"a": 8.894, "b": 6.279, "c": 4.454}, "sites": [["W", "4c", 0, 0.1192, 0.25], ["W", "8g", 0.2445, 0.3692, 0.25], ["Al", "4c", 0, 0.6276, 0.25]], "relaxed_in": "r²SCAN", "starting_structure": "a calculated one from the Alexandria database"}, "ground_state": {"method": "r²SCAN", "program": "our DFT code", "energy_above_hull_meV_per_atom": 78, "magnetic_order": "none"}, "notes_on_the_results": {"notes": ["Within 1.5 eV of the Fermi level the density of states, per eV and atom and averaged over about 0.1 eV, is highest (0.86) at the lower end of that range. Within 1.5 eV of the Fermi level it is lowest (0.22) at −0.10 eV.", "The remaining notes are on the crystal's structure and ground state.", "The crystal lies 78 meV per atom above another structure of this formula, one built by analogy with a form of Mo₃Al, in space group Pm-3n."]}, "run_times": {"this_property": ["Our DFT code, r²SCAN single point with density of states (8 atoms, 392 k-points, 2,535-point k-mesh for the density of states): 8 s on 16 vCPUs (AMD EPYC)."]}}